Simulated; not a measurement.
{"formula": "Mn4InC2As", "space_group": "P-6m2", "property": "magnetic moments under pressure", "method": {"name": "r²SCAN, from cells of slightly less and more volume with the shape and atoms relaxed, at 0 K", "program": "dft", "known_error": "In our tests of r²SCAN on three strongly magnetic metals, the net moment's fall with pressure was within 12% of the measured one in two of them, but three times too small in YFe₂, and in 29 crystals whose d ln m/d ln V was 1 or more, another meta-GGA found no magnetic order in half, and typically differed by a factor of two in the rest."}, "notes": ["r²SCAN can give V, Cr or Mn moments that are too large, or that the real metal lacks, and may then make it far too soft. In one test, on ten metals in which a third or more of the atoms were of those elements and had at least 1 μB, three bulk moduli were 24 to 43% below the measured ones, and the rest within 18%.", "The remaining notes are on the crystal's structure and ground state.", "r²SCAN can give a metal moments that are too large, or that the real one lacks, and can choose the wrong order."], "structure": {"cell": {"a": 3.041, "c": 12.104}, "sites": [["Mn", "2g", 0, 0, 0.354], ["Mn", "2h", "1/3", "2/3", 0.1879], ["In", "1a", 0, 0, 0], ["C", "2i", "2/3", "1/3", 0.2619], ["As", "1d", "1/3", "2/3", 0.5]], "relaxed_in": "r²SCAN", "starting_structure": "a calculated one from the Open Quantum Materials Database"}, "values": {"log_moment_slope_with_log_volume": 1.42, "hydrostatic_bulk_modulus_GPa": 140}, "ground_state": {"method": "r²SCAN", "program": "dft", "energy_above_hull_meV_per_atom": 126, "magnetic_order": "antiferromagnetic"}, "notes_on_the_results": {"notes": ["With 2% less and more volume (steps of 0.02 in ln V), and the shape and atoms relaxed, in the same magnetic order, the pressure changes by +2.97 and −2.61 GPa, which is a bulk modulus of 140 GPa. Each 1% of volume changes a by 0.34% and c by 0.33%.", "The integral of the spin density's size, which is 1.34 μB per atom, changes by −2.75% when squeezed and by +2.91% when stretched, so d ln m/d ln V is 1.42."]}, "run_times": {"this_property": ["r²SCAN relaxation in a fixed cell, 5 runs (8 atoms, 1,024 k-points, spin-polarised): from 27 s (1 step) to 66 s (4 steps) on 16 vCPUs (Intel Xeon), summing to 4.0 min."]}}